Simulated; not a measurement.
{"formula": "MnPt3", "space_group": "Pm-3m", "property": "phonon spectrum", "method": {"name": "harmonic phonons by finite displacements in r²SCAN", "program": "The DFT code for the forces and phonopy 4.13 for the interpolation, with our own scripts for the force constants and sums", "known_error": "In our tests on crystals that r²SCAN makes magnetic metals, the highest optical frequency at Γ, without any longitudinal shift, was typically 4% from the measured one and at worst 19% (12 crystals), but it gave a stable ferromagnet (hcp Co) a large imaginary mode in two programs."}, "notes": ["The force constants are from frozen waves at 4 distinct wavevectors, on a superlattice that is at least 7 Å across.", "The electrons are smeared by 0.15 eV, which weakens any anomaly that comes from the Fermi surface.", "On a superlattice under 10 Å across the displacements may be off by 5% or more, since it has few of the long waves on which they rest.", "The sums over the modes are given whether or not the crystal survives to each temperature, and leave out anharmonicity, thermal expansion, the electrons' part and the spins' part.", "The k-points can move a metal's low modes far: in our tests a denser mesh raised one by half in one metal, and made a large imaginary one real in another.", "An instability that the Fermi surface causes between the calculated wavevectors could be missed, as could a weak one to a uniform strain.", "The Debye temperature is that of a Debye spectrum with the same mean frequency, and can lie far from the usual one, which rests on the sound waves.", "The dispersion's lines are in the reciprocal axes of the conventional cell, and run from Γ up to the wave that doubles the primitive cell. A point with * is interpolated, which is least sure for the lowest branches, and can make a real mode imaginary. On a superlattice under 10 Å across, a low mode with * can be off by half or more, as one was in our test of HfVGe.", "The values leave out spin–orbit coupling.", "The remaining notes are on the crystal's structure and ground state.", "r²SCAN can give a metal moments that are too large, or that the real one lacks, and can choose the wrong order."], "caution": "The crystal's structure or ground state is in some doubt; see the notes after the results.", "structure": {"cell": {"a": 3.909}, "sites": [["Mn", "1a", 0, 0, 0], ["Pt", "3c", 0, 0.5, 0.5]], "relaxed_in": "r²SCAN", "starting_structure": "a measured one from the Crystallography Open Database"}, "values": {"has_imaginary_modes": false, "highest_frequency_cm-1": 217, "optical_frequencies_at_gamma_cm-1": [119, 119, 119, 162, 162, 162, 207, 207, 207], "frequencies_at_zone_boundary_cm-1": {"M": [79, 103, 103, 107, 107, 108, 139, 158, 185, 201, 209, 209], "R": [80, 80, 80, 108, 108, 117, 117, 117, 212, 212, 212, 212], "X": [81, 81, 98, 98, 109, 126, 149, 169, 169, 197, 197, 217]}, "dispersion_cm-1": {"(ζ, 0, 0)": {"ζ = 0": [0, 0, 0, 119, 119, 119, 162, 162, 162, 207, 207, 207], "ζ = 1/8*": [25, 25, 43, 117, 118, 118, 163, 163, 163, 206, 206, 208], "ζ = 1/4*": [48, 48, 81, 114, 114, 114, 162, 165, 165, 203, 203, 211], "ζ = 3/8*": [69, 69, 106, 106, 110, 111, 156, 168, 168, 199, 199, 215], "ζ = 1/2": [81, 81, 98, 98, 109, 126, 149, 169, 169, 197, 197, 217]}, "(ζ, ζ, 0)": {"ζ = 0": [0, 0, 0, 119, 119, 119, 162, 162, 162, 207, 207, 207], "ζ = 1/8*": [32, 35, 61, 114, 117, 120, 158, 163, 168, 205, 206, 208], "ζ = 1/4*": [59, 66, 102, 104, 114, 126, 144, 161, 178, 201, 203, 211], "ζ = 3/8*": [77, 92, 93, 106, 109, 124, 150, 150, 183, 200, 206, 210], "ζ = 1/2": [79, 103, 103, 107, 107, 108, 139, 158, 185, 201, 209, 209]}, "(ζ, ζ, ζ)": {"ζ = 0": [0, 0, 0, 119, 119, 119, 162, 162, 162, 207, 207, 207], "ζ = 1/8*": [39, 39, 75, 111, 119, 119, 158, 158, 172, 203, 207, 207], "ζ = 1/4*": [67, 67, 93, 119, 119, 126, 141, 141, 190, 197, 210, 210], "ζ = 3/8*": [80, 80, 82, 115, 115, 121, 121, 129, 203, 207, 211, 211], "ζ = 1/2": [80, 80, 80, 108, 108, 117, 117, 117, 212, 212, 212, 212]}}, "density_of_states": {"bin_width_cm-1": 20, "percent_of_modes": [0, 1, 2, 8, 13, 20, 11, 9, 5, 9, 21]}, "mean_frequency_cm-1": 140, "mean_frequency_by_element_cm-1": {"Mn": 194, "Pt": 122}, "debye_temperature_of_the_mean_frequency_K": 268, "widest_gap_cm-1": 0, "zero_point_energy_meV_per_atom": 26.0, "vibrational_free_energy_meV_per_atom": {"50 K": 25, "100 K": 21, "200 K": -1, "298 K": -34, "600 K": -180, "1000 K": -432}, "vibrational_entropy_J_per_K_mol_atoms": {"50 K": 4.0, "100 K": 13.4, "200 K": 27.7, "298 K": 37.1, "600 K": 54.1, "1000 K": 66.8}, "isochoric_heat_capacity_J_per_K_mol_atoms": {"50 K": 8.8, "100 K": 17.8, "200 K": 22.8, "298 K": 23.9, "600 K": 24.7, "1000 K": 24.8}, "isochoric_specific_heat_at_298_K_J_per_g_K": 0.149, "mean_on_site_force_constant_N_per_m": {"Mn": 124, "Pt": 190}, "rms_displacement_along_one_axis_at_298_K_Å": {"Mn": 0.069, "Pt": 0.062}, "rms_displacement_along_one_axis_at_0_K_Å": {"Mn": 0.041, "Pt": 0.028}}, "ground_state": {"method": "r²SCAN", "program": "dft", "energy_above_hull_meV_per_atom": 0, "magnetic_order": "ferromagnetic"}, "notes_on_the_results": {"notes": ["The zone's boundary is listed only where a wave doubles the cell. The softest mode there has 100% of its kinetic energy on Pt. Pt moves furthest.", "The spectrum has no gap wider than 6 cm⁻¹.", "The forces are those of its calculated ferromagnetic order at 0 K.", "The remaining notes are on the crystal's structure and ground state.", "Learned potentials relaxed some other structures of this formula and put them higher, and DFT didn't calculate them, so one may still be lower."]}, "run_times": {"this_property": ["r²SCAN single point (4 atoms, 3,456 k-points, spin-polarised): 39 s on 4 vCPUs (Intel Xeon).", "r²SCAN single point, 6 runs (spin-polarised): from 2.3 min (4 atoms, 3,456 k-points) to 7.4 min (8 atoms, 1,728 k-points) on 16 vCPUs, summing to 26 min.", "phonopy, phonon spectrum and thermal properties from given force constants (4 atoms): 2 s on 4 vCPUs (AMD EPYC).", "phonopy, phonon density of states from given force constants (4 atoms): 2 s on 4 vCPUs (AMD EPYC).", "phonopy, phonon dispersion from given force constants (4 atoms): 2 s on 4 vCPUs (AMD EPYC).", "Together these used 7.0 vCPU-hours."]}}